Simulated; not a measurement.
{"formula": "Ca2PdGe3", "space_group": "P6/mmm", "property": "surface energy and work function", "of": {"face": "(1 1 -2 0)", "terminations": ["half a plane of CaGe2, with CaPdGe at 2.12 Å beneath it as cut", "half a plane of CaGe2, with CaPdGe at 2.12 Å beneath it as cut"]}, "method": {"name": "r²SCAN on a slab", "program": "dft", "known_error": "In our r²SCAN tests, work functions were 0.2 eV too low on average and up to 0.7 (37 faces of 16 crystals), and five elements' mean surface energies within 21% of measurement; compounds' are untested."}, "notes": ["The surface stress is rough: in our test on one face of a metal, it went from 0.8 to 1.9 N/m with the mesh and the thickness.", "The cut leaves half of one plane on each side, and a face that ends in a whole plane can have very different values.", "The cut breaks 25.9 Ca–Ge (3.23 Å), 6.5 Ca–Pd (3.23 Å) and 6.5 Ge–Ge (2.45 Å) bonds per nm², for the two new faces together.", "The slab's two sides end in the same planes, but their atoms may lie differently, so its energy and stress are their means, and any pair of numbers has one for each.", "The slab is bare and stoichiometric. A learned potential (PET-OMat) chose its cut and starting positions, from which r²SCAN relaxed it. A reconstruction may have been missed, and no other thickness was tried."], "values": {"mean_surface_energy_J_per_m2": 1.23, "work_function_eV": [3.72, 3.7], "mean_tensile_surface_stress_averaged_over_directions_N_per_m": 0.9, "outer_atoms_move_out_from_slab_middle_A": [{"Ge": -0.15, "Ca": -0.37}, {"Ca": -0.43, "Ge": -0.12}]}, "structure": {"cell": {"a": 8.489, "c": 4.2}, "sites": [["Ca", "1a", 0, 0, 0], ["Ca", "3f", 0.5, 0, 0], ["Pd", "2d", "1/3", "2/3", 0.5], ["Ge", "6m", 0.1665, 0.333, 0.5]], "relaxed_in": "r²SCAN", "starting_structure": "a calculated one from the Open Quantum Materials Database", "slab": {"atoms": 72, "thickness_A": 12.7, "surface_cell": {"a": 8.4, "b": 14.7, "gamma": 90.0}}}, "ground_state": {"method": "r²SCAN", "program": "dft", "energy_above_hull_meV_per_atom": 0, "magnetic_order": "none"}, "notes_on_the_results": {"notes": ["Relaxing forms new Ge–Ge bonds of 2.58 Å in place of severed ones, and doubles the face's cell.", "Another cut of this face gives 1.13 J/m², as the mean of its two sides."]}, "run_times": {"this_property": ["The learned potential PET-OMat, first guess at the structure, which DFT may not use (12 atoms): 10 s on 4 vCPUs (AMD EPYC).", "The learned potential PET-OMat, screening and relaxations of candidate slabs, 3 runs (at most 112 atoms): from 1.8 min (1 face) to 4.0 min (10 faces) on 16 vCPUs (AMD EPYC), summing to 7.7 min.", "r²SCAN relaxation in a fixed cell, 6 runs (cell with vacuum): from 39 s (24 atoms, 45 k-points, 4 steps) to 4.9 min (72 atoms, 15 k-points, 7 steps) on 16 vCPUs (AMD EPYC), summing to 11 min.", "r²SCAN single point, 11 runs: from 26 s (12 atoms, 832 k-points) to 4.8 min (72 atoms, 28 k-points, cell with vacuum) on 16 vCPUs (AMD EPYC), summing to 14 min.", "Together these used 8.7 vCPU-hours.", "These runs were for 6 cuts of its faces together."]}}